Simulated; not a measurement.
{"formula": "Pb3Bi2S6", "space_group": "Cmcm", "property": "the elastic constants, and the bulk, shear and Young's moduli", "method": {"name": "small strains, starting from the crystal as relaxed in SCAN", "program": "VASP 6.6.1", "run_in": "SCAN", "as_run": ["VASP strained the relaxed crystal, in SCAN."], "in_general": "The cell is strained slightly along each independent direction, its atoms are relaxed, and the elastic constants are read from the stresses, in the ground state's own method and magnetic order. The moduli are Hill's means for a dense polycrystal at 0 K. They say how a perfect crystal gives at first, and nothing of when it yields or breaks. Our DFT code, VASP or ABINIT gives the forces and stresses, and our own scripts fit the constants to them. Outside our DFT code they also relax the atoms, and they correct VASP's stress for its cutoff.", "caveats": ["The real crystal has Pb and Bi mixed almost equally on two sites. This is an ordered model of it, with Bi on the one that it seems to prefer."]}, "notes": ["VASP strained the relaxed crystal, in SCAN."], "caution": "Some of these results are doubtful; see the notes after them.", "values": {"bulk_modulus_in_GPa": null, "shear_modulus_in_GPa": null, "Young's_modulus_in_GPa": null}, "structure": {"cell": {"a": 4.102, "b": 13.49, "c": 20.767}, "sites": [["Pb", "4c", 0, 0.1879, 0.25], ["Bi", "8f", 0, 0.0839, 0.6323], ["Pb", "8f", 0, 0.3573, 0.5478], ["S", "4a", 0, 0, 0], ["S", "4c", 0, 0.8311, 0.25], ["S", "8f", 0, 0.2726, 0.1053], ["S", "8f", 0, 0.4525, 0.6638]], "relaxed_in": "SCAN", "starting_structure": "a guess, made by exchanging Pb and Bi on two sites of an entry of the Crystallography Open Database"}, "notes_on_the_results": {"notes": ["Stiffness: a strain of about 1% moves atoms by up to 0.18 Å, too far for the stresses to be taken as linear in it, so there are no reliable elastic constants. The crystal is very soft along that motion, or unstable. Atoms of the site Pb1 move furthest, one of them roughly along [02−1], under the strain ε₁ = −1%, ε₄ = −1.5% (x along a and y in the plane of a and b).", "A linear fit to the stresses all the same gives, in GPa, C₁₁ = 83.5, C₁₂ = 33.4, C₁₃ = 27.6, C₂₂ = 70.9, C₂₃ = 34.1, C₃₃ = 92.2, C₄₄ = 9.3, C₅₅ = 18.3, C₆₆ = 38.1 (atoms relaxed under strains of about 1%, x along a and y in the plane of a and b). Hill's mean of those gives a bulk modulus of 48.4 GPa and a shear modulus of 20.9 GPa. These numbers may be far off, and don't count as results."]}, "run_times": {"this_calculation": ["The learned potential PET-OMat, finite-difference Hessian to precondition DFT's relaxation, 6 runs (22 atoms): 7 to 10 s each on 4 vCPUs (AMD EPYC), summing to 49 s.", "VASP, SCAN relaxation in a fixed cell for the elastic constants, 6 runs (22 atoms, 90 k-points): from 32 min (6 steps) to 86 min (13 steps) on 32 vCPUs, summing to 6.0 h.", "Together these used 191 vCPU-hours."]}}